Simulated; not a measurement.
{"formula": "PdV2Te6", "space_group": "C2/m", "property": "altermagnetism and spin splitting", "method": {"name": "r²SCAN+rVV10", "program": "dft", "known_error": "Its classing of a given order agreed with a second analysis for all 137 antiferromagnets in our tests, so it is as sure as the calculated order and structure."}, "notes": ["The values leave out spin–orbit coupling.", "The remaining notes are on the crystal's structure and ground state.", "r²SCAN+rVV10 can give a metal moments that are too large, or that the real one lacks, and can choose the wrong order."], "structure": {"cell": {"a": 13.954, "b": 3.832, "c": 8.969, "beta": 102.98}, "sites": [["Pd", "2a", 0, 0, 0], ["V", "4i", 0.3142, 0, 0.6375], ["Te", "4i", 0.0416, 0, 0.3099], ["Te", "4i", 0.3204, 0, 0.3452], ["Te", "4i", 0.361, 0, 0.9504]], "relaxed_in": "r²SCAN+rVV10", "starting_structure": "a calculated one from the Alexandria database"}, "values": {"is_altermagnet": false, "largest_spin_moment_within_a_sphere_μB": 1.76}, "ground_state": {"method": "r²SCAN+rVV10", "program": "dft", "energy_above_hull_meV_per_atom": 70, "magnetic_order": "antiferromagnetic"}, "notes_on_the_results": {"notes": ["In the calculated order, spins are parallel out to 7.31 Å, and opposed in all of the V–V pairs at 7.35 Å and in all at 7.38 Å. The real crystal's pattern can be another.", "It isn't an altermagnet, since a translation takes one spin's atoms to the other's, which makes the two spins' bands the same at every k-point. None of the orders that were searched is one."]}}